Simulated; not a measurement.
{"formula": "Rb2LiCoBr6", "space_group": "P-3m1", "property": "Bader charges", "method": {"name": "r²SCAN+U+rVV10 (U = 2.3 eV on Co), with Bader's analysis of the density", "program": "our DFT code", "known_error": "In our tests on over 100 crystals, our DFT code's and VASP's mean charges of an element differed by 0.01 e in the median, and by about 0.3 e at most, in perchlorates, where our DFT code's match a calculation with all the electrons."}, "notes": ["A Bader charge is not an oxidation state: in a salt it's usually smaller, and in an alloy it also counts how the atoms share the space.", "Our own script averages the atoms' charges, and gives any maximum of the density on a bond between two like atoms of a non-metal or metalloid to those atoms.", "The remaining notes are on the crystal's structure and ground state.", "A non-collinear magnetic order, of which none was calculated, may be lower.", "In our tests on five chlorides and bromides, the gap in r²SCAN with a U was up to 1.5 eV too narrow.", "r²SCAN+U+rVV10 can choose the wrong magnetic order, or give one to a crystal that really has none."], "caution": "The crystal's structure or ground state is in some doubt; see the notes after the results.", "structure": {"cell": {"a": 7.299, "c": 6.246}, "sites": [["Rb", "2d", "1/3", "2/3", 0.2625], ["Li", "1a", 0, 0, 0], ["Co", "1b", 0, 0, 0.5], ["Br", "6i", 0.1642, 0.8358, 0.7345]], "relaxed_in": "r²SCAN+U+rVV10 (U = 2.3 eV on Co)", "starting_structure": "a calculated one, made by putting other elements into a structure from the Materials Project or the Crystallography Open Database and relaxing it with the learned potential PET-OMat"}, "values": {"mean_charges_e": {"Rb": 0.87, "Li": 0.9, "Co": 1.21, "Br": -0.64}, "mean_basin_volumes_Å3": {"Rb": 28.8, "Li": 3.6, "Co": 10.5, "Br": 36.1}}, "ground_state": {"method": "r²SCAN+U+rVV10", "program": "our DFT code", "energy_above_hull_meV_per_atom": 66, "magnetic_order": "antiferromagnetic"}, "notes_on_the_results": {"notes": ["The remaining notes are on the crystal's structure and ground state.", "In its magnetic order, a distortion strains the crystal by up to 0.4%, which is averaged out in the structure that is given."]}, "run_times": {"this_property": ["Our DFT code, r²SCAN+U+rVV10 single point with Bader charges (20 atoms, 75 k-points, spin-polarised): 49 s on 16 vCPUs (Intel Xeon)."]}}